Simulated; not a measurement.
{"series": "Guests making the same hops into vacancies of amorphous Ta₅₀Si₂₀N₃₀, in which only the guest changes", "guest": "Sn", "host": "amorphous Ta₅₀Si₂₀N₃₀", "what": "One Sn atom on a site of Ta, hopping into a vacancy of that site's element beside it. A real glass needn't diffuse by vacancies, which can close up, above all when it's warm.", "method": "Plane-wave PAW DFT in our DFT code, in neutral cells at the host's own lattice, with a Gaussian smearing of 0.1 eV and no vibrational terms. r²SCAN relaxed the atoms to about 0.025 eV/Å, and ran climbing-image elastic bands to 0.06, at the one k-point (¼, ¼, ¼) and without the program's default test that a top has only one unstable direction. Its energies are single points with a search for lower electronic states, on a shifted 2×2×2 mesh, with a smooth cutoff centred on 510 eV, and are extrapolated to no smearing. PBEsol and RPBE have the same structures, scaled to the host's volume in that functional, with no relaxation or search of their own, so a very low barrier can come out negative. They start from r²SCAN's state, or for a foreign guest from V to Ni afresh, with a moment on it.", "search": "The learned potential PET-MAD-S 1.6 tried 24 random vacancies, each with up to three of its nearest like atoms. 23 stayed open at both ends of a hop with a barrier, and each took its easiest such hop. r²SCAN ran 12 of them for the host's own atom, and these are among those that it confirmed. So they aren't a fair sample of all its sites, and probably favour that atom over a guest. A guest starts from that atom's band. The potential also relaxed three bowed paths for it, and r²SCAN ran the lowest that went another way, if that was about as low. Other neighbours' hops, and the vacancy's way back round the guest, weren't tried.", "definitions": "The substitution energy is that of exchanging a host atom for the guest, with both elements as reservoirs. It and the binding count from any lower state to which the host relaxed once its atom was put back (host_settled_by_eV). A vacancy's formation energy is against its own element too. The binding is positive where the guest makes the vacancy cheaper to form. The barrier is the path's top over its start. The activation over the host's own atom is the guest's barrier, less that atom's on the same hop and less the binding. An element's reference is its crystal, relaxed in each functional: white (β) Sn; body-centred cubic Ta. A rate is (kT/h) exp(−barrier/kT), with that prefactor assumed, for a guest that is already at the start. It ignores the hop back, and so is no rate of diffusion. Neighbours lie within 0.45 Å of the sum of the two covalent radii. Charges and volumes are Bader's, and are null where the program warned of unstable basins at or beside the guest, and for Be, whose charges proved erratic. Moments are Hirshfeld's, and in a host that is otherwise no magnet a small one on the cell alone may be an artefact. atoms_near lists those within 3.6 Å of the guest, by their x, y and z from it in Å. band is at the one k-point, and gives each image's distance of the guest from its start in Å, and its energy in eV. Of the other bands, an unfinished one was usually stopped as too high, so its top is no saddle, and one to no well ends under 0.05 eV below its top. band's_warnings are the program's own codes. estimated_change_at_a_relaxed_volume_eV comes from the pressures and the bulk modulus, and isn't included in any value.", "lab_check": "This sort of host hasn't been checked. In metallic glasses, changes between guests in the main method's mean activation over the host's own atom missed those in measured activation energies of diffusion by 105% of their size.", "known_errors": "Sites differ, and one guest's barriers in one host scatter by a median 60% of their mean. A missed path leaves a barrier too high. Twice as many bowed paths from another seed moved 48 barriers by a mean of 0.000 eV (0.0% of their mean size). Going from the one k-point to the mesh moved 1309 barriers of voids and vacancies by a mean of 0.05 eV (5% of their mean size), and a 3×3×3 mesh then moved 16 voids' barriers by a mean of 0.02 eV (1% of their mean size). VASP's r²SCAN, on the same structures, differed from 23 barriers by a mean of 0.005 eV (0.5% of their mean size). The test of a top's order left 13 voids' barriers unchanged, 12 of them in metallic glasses. Three more, in trial cells of nitrides, gave no comparison, as the repeat found a lower start. No larger cell was tried.", "the_host": {"cells": "3 periodic cells with no surface, chosen from four or five for a low energy and no strong Bragg peak, though so small a cell can be partly ordered or demixed. Learned potentials quenched them from the melt (NEP89, under 1 GPa, at about 9, 30 and 100 K/ps), with springs to keep hot anions from pairing. The learned PET-MAD-S 1.6 annealed each briefly and kept whichever of 750 or more local disturbances, swaps of unlike atoms among them, lowered it, and r²SCAN relaxed it to about zero stress. Such a glass can still settle further, and a deposited film can be more porous, less pure or crystalline.", "atoms_in_a_cell": {"N": 33, "Si": 22, "Ta": 55}, "in_r²SCAN_without_spin": {"density_g_cm3": 12.28, "one_cell's_rough_bulk_modulus_GPa": 220, "states_at_the_Fermi_level_per_eV_and_atom": 0.37, "mean_Bader_charges_e": {"N": -1.72, "Si": -0.85, "Ta": 1.37}}}, "over_the_hops": {"on_Ta_sites": {"substitution_energy_eV": {"count": 4, "mean": {"r²SCAN": 2.67, "PBEsol": 2.55, "RPBE": 2.47}, "r²SCAN's_range": [1.89, 3.24], "r²SCAN's_standard_error": 0.29, "methods'_agreement_beyond_0.05_eV": {"on_each_member's_sign": {"agree": 4, "disagree": 0}, "on_each_pair's_order": {"agree": 6, "disagree": 0}}}, "binding_to_the_vacancy_eV": {"count": 3, "mean": {"r²SCAN": 0.61, "PBEsol": 0.57, "RPBE": 0.61}, "r²SCAN's_range": [0.55, 0.71], "r²SCAN's_standard_error": 0.05, "methods'_agreement_beyond_0.05_eV": {"on_each_member's_sign": {"agree": 3, "disagree": 0}, "on_each_pair's_order": {"agree": 2, "disagree": 0, "too_close_to_tell": 1}}}, "barrier_eV": {"count": 3, "mean": {"r²SCAN": 0.67, "PBEsol": 0.73, "RPBE": 0.63}, "r²SCAN's_range": [0.14, 1.22], "r²SCAN's_standard_error": 0.31, "methods'_agreement_beyond_0.05_eV": {"on_each_member's_sign": {"agree": 3, "disagree": 0}, "on_each_pair's_order": {"agree": 3, "disagree": 0}}}, "activation_over_the_host's_own_atom_eV": {"count": 3, "mean": {"r²SCAN": -1.68, "PBEsol": -1.59, "RPBE": -1.59}, "r²SCAN's_range": [-2.07, -1.02], "r²SCAN's_standard_error": 0.33, "methods'_agreement_beyond_0.05_eV": {"on_each_member's_sign": {"agree": 3, "disagree": 0}, "on_each_pair's_order": {"agree": 2, "disagree": 0, "too_close_to_tell": 1}}}}}, "hops": [{"hop": 1, "cell": 1, "between_sites_of": "Ta", "no_barrier": "From both sites the guest relaxed to within 1 Å of one place, so it makes no hop between them.", "no_binding": "The guest's places with and without the vacancy are 1.3 Å apart, so the difference between two sites might count as binding.", "doubts": ["At the start, the guest lies over 1 Å from its place in the hop of the host's own atom."], "substitution_energy_eV": {"r²SCAN": 3.24, "PBEsol": 2.97, "RPBE": 2.96}, "barrier_of_the_host's_own_atom_eV": {"r²SCAN": 1.83, "PBEsol": 1.65, "RPBE": 1.61}, "vacancy's_formation_energy_with_no_guest_eV": {"r²SCAN": 1.97, "PBEsol": 2.22, "RPBE": 1.62}, "in_r²SCAN": {"with_no_vacancy": {"distance_from_the_site_Å": 0.2, "neighbours": {"N": {"count": 2, "shortest_Å": 2.41, "mean_Å": 2.43}, "Si": {"count": 3, "shortest_Å": 2.72, "mean_Å": 2.79}, "Ta": {"count": 7, "shortest_Å": 2.84, "mean_Å": 3.11}}, "charge_e": 0.26, "volume_Å³": 19.0, "moment_μB": 0.0}, "at_the_start": {"neighbours": {"N": {"count": 1, "shortest_Å": 2.11, "mean_Å": 2.11}, "Ta": {"count": 6, "shortest_Å": 2.81, "mean_Å": 3.15}}, "charge_e": 0.39, "volume_Å³": 20.6, "moment_μB": 0.0}}}, {"hop": 2, "cell": 1, "between_sites_of": "Ta", "doubts": ["Some of these results are doubtful; see the notes after them."], "barrier_eV": {"r²SCAN": 0.65, "PBEsol": 0.69, "RPBE": 0.62}, "end_over_start_eV": {"r²SCAN": 0.65, "PBEsol": 0.59, "RPBE": 0.56}, "substitution_energy_eV": {"r²SCAN": 2.59, "PBEsol": 2.46, "RPBE": 2.38}, "binding_to_the_vacancy_eV": {"r²SCAN": 0.55, "PBEsol": 0.55, "RPBE": 0.58}, "activation_over_the_host's_own_atom_eV": {"r²SCAN": -2.07, "PBEsol": -2.04, "RPBE": -1.91}, "barrier_of_the_host's_own_atom_eV": {"r²SCAN": 2.17, "PBEsol": 2.18, "RPBE": 1.96}, "vacancy's_formation_energy_with_no_guest_eV": {"r²SCAN": 1.05, "PBEsol": 1.35, "RPBE": 0.87}, "log10_of_the_hop's_rate_per_s": {"100 °C": {"r²SCAN": 4.1, "PBEsol": 3.6, "RPBE": 4.5, "spread": 0.9}, "400 °C": {"r²SCAN": 8.3, "PBEsol": 8.0, "RPBE": 8.5, "spread": 0.5}}, "in_r²SCAN": {"with_no_vacancy": {"distance_from_the_site_Å": 0.2, "neighbours": {"N": {"count": 1, "shortest_Å": 2.25, "mean_Å": 2.25}, "Si": {"count": 3, "shortest_Å": 2.79, "mean_Å": 2.85}, "Ta": {"count": 8, "shortest_Å": 2.93, "mean_Å": 3.2}}, "charge_e": 0.43, "volume_Å³": 18.5, "moment_μB": 0.0}, "at_the_start": {"neighbours": {"N": {"count": 2, "shortest_Å": 2.42, "mean_Å": 2.43}, "Si": {"count": 3, "shortest_Å": 2.79, "mean_Å": 2.83}, "Ta": {"count": 8, "shortest_Å": 3.18, "mean_Å": 3.36}}, "charge_e": 0.55, "volume_Å³": 20.3, "moment_μB": 0.0}, "at_the_top": {"neighbours": {"N": {"count": 1, "shortest_Å": 2.32, "mean_Å": 2.32}, "Si": {"count": 3, "shortest_Å": 2.58, "mean_Å": 2.7}, "Ta": {"count": 3, "shortest_Å": 3.04, "mean_Å": 3.13}}, "charge_e": 0.58, "volume_Å³": 20.9, "moment_μB": 0.0, "atoms_near": "N 1.05 1.94 -0.73; Si -1.02 -0.84 2.22; Si 0.40 -2.62 -0.23; Si -2.17 1.85 0.25; N 0.42 -0.99 -2.71; Ta 1.58 0.75 -2.49; Si 0.77 1.32 2.69; Ta -2.14 -2.28 0.26; Ta 0.18 3.07 0.86; Si -2.59 -0.84 -1.91; N -0.48 1.65 -2.99"}, "moving_most_across_the_top": "the guest", "at_the_end": {"neighbours": {"N": {"count": 1, "shortest_Å": 2.49, "mean_Å": 2.49}, "Si": {"count": 4, "shortest_Å": 2.63, "mean_Å": 2.72}, "Ta": {"count": 4, "shortest_Å": 2.92, "mean_Å": 3.18}}, "charge_e": 0.53, "volume_Å³": 19.6, "moment_μB": 0.0}, "jump_Å": 2.41, "neighbours_left_behind": 8, "other_atoms_that_moved_over_1_Å": [], "band": [[0.0, 0.0], [0.2, 0.04], [0.6, 0.28], [0.9, 0.49], [1.4, 0.64], [1.8, 0.69], [1.9, 0.68], [2.4, 0.64]], "moved_with_spin": false, "rise_in_the_cell's_pressure_from_start_to_top_GPa": 0.33, "estimated_change_at_a_relaxed_volume_eV": {"barrier": -0.01}}, "notes_on_the_results": {"doubts": ["The end lies under 0.05 eV below the top, on the band or in the single points, so the guest may fall straight back."]}}, {"hop": 3, "cell": 2, "between_sites_of": "Ta", "barrier_eV": {"r²SCAN": 0.14, "PBEsol": 0.1, "RPBE": 0.08}, "end_over_start_eV": {"r²SCAN": -0.09, "PBEsol": -0.12, "RPBE": -0.18}, "substitution_energy_eV": {"r²SCAN": 2.97, "PBEsol": 2.92, "RPBE": 2.8}, "binding_to_the_vacancy_eV": {"r²SCAN": 0.71, "PBEsol": 0.66, "RPBE": 0.67}, "activation_over_the_host's_own_atom_eV": {"r²SCAN": -1.96, "PBEsol": -2.03, "RPBE": -1.89}, "barrier_of_the_host's_own_atom_eV": {"r²SCAN": 1.39, "PBEsol": 1.46, "RPBE": 1.3}, "vacancy's_formation_energy_with_no_guest_eV": {"r²SCAN": 1.2, "PBEsol": 1.54, "RPBE": 0.99}, "log10_of_the_hop's_rate_per_s": {"100 °C": {"r²SCAN": 11.0, "PBEsol": 11.5, "RPBE": 11.8, "spread": 0.8}, "400 °C": {"r²SCAN": 12.1, "PBEsol": 12.4, "RPBE": 12.6, "spread": 0.5}}, "in_r²SCAN": {"with_no_vacancy": {"distance_from_the_site_Å": 0.3, "neighbours": {"N": {"count": 2, "shortest_Å": 2.19, "mean_Å": 2.35}, "Si": {"count": 3, "shortest_Å": 2.58, "mean_Å": 2.73}, "Ta": {"count": 7, "shortest_Å": 2.73, "mean_Å": 3.13}}, "charge_e": 0.6, "volume_Å³": 16.5, "moment_μB": 0.0}, "at_the_start": {"neighbours": {"N": {"count": 2, "shortest_Å": 2.16, "mean_Å": 2.25}, "Si": {"count": 3, "shortest_Å": 2.55, "mean_Å": 2.68}, "Ta": {"count": 4, "shortest_Å": 2.97, "mean_Å": 3.3}}, "charge_e": 0.82, "volume_Å³": 18.7, "moment_μB": 0.0, "atoms_near": "N 0.86 -1.81 -0.80; N -1.00 1.86 1.03; Si 0.85 -0.32 2.38; Si -1.73 -0.28 -2.07; Si -0.05 1.51 -2.32; N 2.74 0.40 -0.86; Ta -2.77 0.90 0.61; Ta 2.75 1.22 1.05; Ta 2.67 -1.45 -1.75; N 1.92 2.94 0.21; Ta -0.48 -2.71 -2.19"}, "at_the_top": {"neighbours": {"N": {"count": 1, "shortest_Å": 2.09, "mean_Å": 2.09}, "Si": {"count": 2, "shortest_Å": 2.49, "mean_Å": 2.63}, "Ta": {"count": 4, "shortest_Å": 2.79, "mean_Å": 3.29}}, "charge_e": 0.81, "volume_Å³": 19.2, "moment_μB": 0.0, "atoms_near": "N 1.24 -1.25 -1.13; Si 1.36 0.39 2.05; N -0.60 2.41 0.70; Si -1.31 0.30 -2.42; Ta -2.36 1.48 0.27; Si 0.55 -2.20 2.20; N -1.60 -2.62 -1.17; Si 0.30 2.09 -2.55; Ta -0.07 -2.14 -2.55; N -3.32 -0.55 0.27; N 3.11 0.98 -1.14; Ta 2.06 -2.83 -0.06; Ta -0.87 1.52 3.06"}, "moving_most_across_the_top": "the guest", "at_the_end": {"neighbours": {"N": {"count": 1, "shortest_Å": 2.24, "mean_Å": 2.24}, "Si": {"count": 2, "shortest_Å": 2.57, "mean_Å": 2.66}, "Ta": {"count": 6, "shortest_Å": 2.86, "mean_Å": 3.27}}, "charge_e": 0.57, "volume_Å³": 19.7, "moment_μB": 0.0}, "jump_Å": 1.67, "neighbours_left_behind": 5, "other_atoms_that_moved_over_1_Å": [], "band": [[0.0, 0.0], [0.2, 0.03], [0.5, 0.12], [0.8, 0.16], [1.0, 0.13], [1.5, 0.0], [1.7, -0.03]], "moved_with_spin": false, "rise_in_the_cell's_pressure_from_start_to_top_GPa": 0.02, "estimated_change_at_a_relaxed_volume_eV": {"barrier": 0.0}}}, {"hop": 4, "cell": 3, "between_sites_of": "Ta", "doubts": ["Some of these results are doubtful; see the notes after them."], "barrier_eV": {"r²SCAN": 1.22, "PBEsol": 1.4, "RPBE": 1.19}, "end_over_start_eV": {"r²SCAN": 1.29, "PBEsol": 1.37, "RPBE": 1.23}, "substitution_energy_eV": {"r²SCAN": 1.89, "PBEsol": 1.83, "RPBE": 1.74}, "binding_to_the_vacancy_eV": {"r²SCAN": 0.56, "PBEsol": 0.51, "RPBE": 0.58}, "activation_over_the_host's_own_atom_eV": {"r²SCAN": -1.02, "PBEsol": -0.72, "RPBE": -0.96}, "barrier_of_the_host's_own_atom_eV": {"r²SCAN": 1.68, "PBEsol": 1.61, "RPBE": 1.57}, "log10_of_the_hop's_rate_per_s": {"100 °C": {"r²SCAN": -3.6, "PBEsol": -6.1, "RPBE": -3.2, "spread": 2.9}, "400 °C": {"r²SCAN": 4.0, "PBEsol": 2.6, "RPBE": 4.3, "spread": 1.7}}, "in_r²SCAN": {"with_no_vacancy": {"distance_from_the_site_Å": 0.1, "neighbours": {"N": {"count": 2, "shortest_Å": 2.28, "mean_Å": 2.38}, "Si": {"count": 1, "shortest_Å": 2.71, "mean_Å": 2.71}, "Ta": {"count": 6, "shortest_Å": 2.75, "mean_Å": 3.07}}, "charge_e": 0.38, "volume_Å³": 18.2, "moment_μB": 0.0}, "at_the_start": {"neighbours": {"N": {"count": 1, "shortest_Å": 2.41, "mean_Å": 2.41}, "Si": {"count": 4, "shortest_Å": 2.8, "mean_Å": 2.87}, "Ta": {"count": 6, "shortest_Å": 2.9, "mean_Å": 3.23}}, "charge_e": 0.3, "volume_Å³": 21.3, "moment_μB": 0.0, "atoms_near": "N 0.96 0.65 -2.11; Si -2.46 -1.33 -0.04; Si 1.65 0.00 2.28; N 1.63 2.34 0.30; Ta 1.82 -2.17 0.60; Si -0.75 -2.71 0.76; Si -1.77 -0.31 -2.32; Ta -0.41 2.07 -2.17; Ta 2.81 0.03 -1.71; Ta -1.65 0.45 2.84; Ta -0.78 -2.78 -1.82; N -1.58 2.28 2.06; Ta 0.73 2.50 2.28; N -0.86 3.31 -0.63"}, "at_the_top": {"neighbours": {"Si": {"count": 3, "shortest_Å": 2.56, "mean_Å": 2.73}, "Ta": {"count": 5, "shortest_Å": 2.79, "mean_Å": 3.13}}, "charge_e": 0.09, "volume_Å³": 22.7, "moment_μB": 0.0, "atoms_near": "Si -0.93 -2.36 -0.27; N 0.08 1.71 2.13; Ta 1.27 1.31 -2.12; Si -0.09 -1.14 -2.55; Si -2.23 1.76 -0.09; Ta -0.09 -0.15 2.93; N 0.84 2.82 -0.71; Ta -3.09 -0.71 -0.15; Ta -1.88 0.77 -2.53; N 2.55 -0.15 -2.13; Si 0.98 -3.27 0.53; Ta -0.14 3.37 1.01"}, "moving_most_across_the_top": "the guest", "at_the_end": {"neighbours": {"Si": {"count": 3, "shortest_Å": 2.55, "mean_Å": 2.71}, "Ta": {"count": 5, "shortest_Å": 2.82, "mean_Å": 3.03}}, "charge_e": -0.05, "volume_Å³": 22.5, "moment_μB": 0.0}, "jump_Å": 2.21, "neighbours_left_behind": 7, "other_atoms_that_moved_over_1_Å": [], "band": [[0.0, 0.0], [0.3, 0.04], [0.5, 0.13], [0.8, 0.51], [1.1, 0.91], [1.5, 1.2], [1.8, 1.25], [1.9, 1.25], [2.0, 1.2], [2.2, 1.12]], "other_bands'_tops_eV": ["1.25"], "moved_with_spin": false, "rise_in_the_cell's_pressure_from_start_to_top_GPa": 1.03, "estimated_change_at_a_relaxed_volume_eV": {"barrier": -0.05}}, "notes_on_the_results": {"doubts": ["The end lies under 0.05 eV below the top, on the band or in the single points, so the guest may fall straight back."]}}], "run_times": ["r²SCAN relaxations and elastic bands in our DFT code, for a hop into a vacancy, 4 runs (109 atoms): 32 to 40 s each on one H200.", "searches for lower electronic states, and single points in r²SCAN, PBEsol and RPBE, in our DFT code, 7 runs (109 to 110 atoms): 40 to 133 s each on one H200.", "a search for paths on the learned potential PET-MAD-S 1.6, 4 runs (109 atoms): 46 to 589 s each on 4 vCPUs (AMD EPYC).", "r²SCAN relaxations and elastic bands in our DFT code, for a hop into a vacancy, 4 runs (109 atoms): 287 to 1,723 s each on 16 vCPUs (AMD EPYC 9755, Intel Xeon 6975P-C).", "searches for lower electronic states, and single points in r²SCAN, PBEsol and RPBE, in our DFT code, 8 runs (109 to 110 atoms): 946 to 6,663 s each on 16 vCPUs (AMD EPYC, AMD EPYC 9755, Intel Xeon 6975P-C).", "r²SCAN relaxations in our DFT code, of a guest on the host's site, 4 runs (110 atoms): 149 to 288 s each on 8 vCPUs (AMD EPYC).", "r²SCAN relaxation of an element's crystal in our DFT code, 2 runs (1 to 2 atoms): 11 to 33 s each on 8 vCPUs (AMD EPYC).", "PBEsol relaxation of an element's crystal in our DFT code, 2 runs (1 to 2 atoms): 8 to 26 s each on 8 vCPUs (AMD EPYC).", "RPBE relaxation of an element's crystal in our DFT code, 2 runs (1 to 2 atoms): 9 to 28 s each on 8 vCPUs (AMD EPYC)."]}